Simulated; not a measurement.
{"fragment": "RuO", "formula": "RuO", "face": "Ru(0001)", "about": "Part of a network of reactions for the thermal atomic layer deposition of Ru on itself. The slab was cut from the crystal at rev-vdW-DF2's lattice (a = 2.711, c = 4.276 Å), and is 6.4 Å thick, with its lowest 50% of atoms held. In rev-vdW-DF2's tests of this slab with Cl, CO and an adatom, a finer k-mesh than the energies' moved an energy of adsorption by up to 0.01 eV (0.5%), a wider cell (where the site was the same) by 0.01 eV (0.6%), and more held layers by 0.07 eV (3.3%), where the percentages are of those energies' mean size.", "method": "Plane-wave PAW DFT. rev-vdW-DF2 made the structures and vibrations, from starts that learned potentials proposed, and r²SCAN+rVV10, optB88-vdW and RPBE are single points on those structures. optB88-vdW is close kin to rev-vdW-DF2, so their agreement shows little, and RPBE has no dispersion, so it binds large fragments too weakly. A star marks what is adsorbed. Each fragment is alone in its cell on a clean face, where a film that grows is crowded and rough. Energies are electronic, with no zero-point energy unless they say so. The slab is Ru64, with its lowest 32 atoms held, in a cell of 1.02 nm² by 22.5 Å, with a dipole correction. Its k-mesh is 2×2 shifted for structures and 3×3 shifted for energies, which are extrapolated from a Gaussian smearing of 0.2 eV. Each energy had a search for lower electronic states. rev-vdW-DF2's also tested for a magnet, and the other methods have spin only where it found one. Free molecules and solids were relaxed in rev-vdW-DF2 too, in cells and meshes of their own, and each method has one cutoff for them and the slab. Atoms count as bonded within 1.22 times the sum of their covalent radii plus 0.1 Å, and hollows of different stacking aren't told apart. Wavenumbers are with the slab held still, so by the reduced mass the stretch of a bond to one of its atoms is too low, by up to about half where that atom is much the lighter.", "search": "The learned potential PET-MAD relaxed 40 starts, which were made by docking it at random sites. It then tried 16 changes to the lowest. Another learned potential relaxed 48 more starts. DFT relaxed 3 of the proposed structures.", "known_errors": ["Against 9 binding energies of H, O and small molecules on Ru, Rh and Ir, derived from measurements, the mean absolute error was 0.33 eV (29% of the mean size) in rev-vdW-DF2, 0.49 (43%) in r²SCAN+rVV10, 0.33 (29%) in optB88-vdW and 0.29 (25%) in RPBE. In rev-vdW-DF2, all of them were too strong. RPBE's error is mostly that of NH₃ and two alkanes, which it binds too weakly or not at all. In rev-vdW-DF2, 7 differences between them of over 0.2 eV (0.61 on average) were 25% off, and 100% had the right sign. So rev-vdW-DF2 missed our pass mark (0.2 eV and 25%, with differences under 50% off and 85% right in sign). Trends between faces are barely tested. No measured case had a halogen, a precursor or a large ligand, or was on Mo or a compound.", "In all 26 whole reactions that were checked against tabulated enthalpies (of metal halides, carbonyls and RuO₄), all four methods put the way from the gaseous precursor to the film too far uphill, by a mean 1.6 to 1.9 eV a molecule (47% to 57% of the mean size). Their spread doesn't show this error, and how it's shared among the steps is unknown.", "A random 75 early fragments were searched again, about three times as hard and from another seed. In rev-vdW-DF2 that found a state over 0.1 eV lower (3% of a mean formation energy) in 6 of them, by at most 0.8 eV. The larger ones among them had had about 50 to 65 starts on PET-MAD, where later ones have 112."], "formation_energy_eV": {"reaction": "Ru(solid) + H2O(g) → RuO* + H2(g)", "rev-vdW-DF2": 1.22, "r²SCAN+rVV10": 1.3, "optB88-vdW": 1.08, "RPBE": 1.2, "range": "0.22 eV, 18% of their mean size (0.22 eV without RPBE)", "signs": "agree"}, "in_rev-vdW-DF2": {"bonded": "Ru to 3 Ru", "bonds_to_the_slab_Å": {"Ru1–Ru(s)": [2.43, 2.44, 2.44]}, "own_bonds_Å": {"Ru1–O2": 1.69}, "bader_charge_e": -0.08, "bader_charges_e": {"Ru1": 0.56, "O2": -0.64}, "work_function_eV": {"clean": 5.3, "with_it": 5.92}, "d_band_centre_of_the_bonded_atoms_when_clean_eV": -1.46, "largest_move_of_a_slab_atom_Å": 0.12, "wavenumbers_cm-1": "75 76 156 162 191 908", "poses_and_their_eV_above_it_on_the_structures_mesh": [["Ru to 3 Ru", 0.0], ["Ru to 3 Ru; O to 1 Ru", 0.16], ["Ru to 3 Ru; O to 2 Ru", 0.21]], "structure_Å": "Ru1 0.00 0.00 1.82; O2 0.01 -0.01 3.51; Ru(s) -1.44 -0.84 0.05; Ru(s) 1.45 -0.84 0.04; Ru(s) 0.01 1.67 0.05"}, "run_times": ["a search for a fragment's poses with the learned potential PET-MAD (66 atoms): 74 s on 16 vCPUs (AMD EPYC).", "relaxations with a learned potential, and not DFT (66 atoms): 4 s on one shared H100.", "rev-vdW-DF2 relaxation of a slab, 4 runs (64 to 66 atoms): 29 to 95 s each on 16 vCPUs (AMD EPYC).", "rev-vdW-DF2 single point on a slab, with a search for lower electronic states, 3 runs (64 to 66 atoms): 16 to 310 s each on 16 vCPUs (AMD EPYC).", "r²SCAN+rVV10 single point on a slab, with a search for lower electronic states, 2 runs (64 to 66 atoms): 130 to 142 s each on 16 vCPUs (AMD EPYC).", "optB88-vdW single point on a slab, with a search for lower electronic states, 2 runs (64 to 66 atoms): 32 to 40 s each on 16 vCPUs (AMD EPYC).", "RPBE single point on a slab, with a search for lower electronic states, 2 runs (64 to 66 atoms): 24 to 36 s each on 16 vCPUs (AMD EPYC).", "rev-vdW-DF2 force constants of an adsorbate by finite differences in the DFT code (66 atoms): 158 s on 16 vCPUs (AMD EPYC)."]}